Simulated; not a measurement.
{"formula": "Cu2O2F", "space_group": "C2/c", "property": "phonon spectrum", "method": {"name": "harmonic phonons by finite displacements in r²SCAN", "program": "Our DFT code for the forces and phonopy 4.13 for the dynamical matrices, with our own scripts for the force constants, their interpolation and the sums", "known_error": "In our tests of r²SCAN, 11 of 136 crystals with a measured structure had an imaginary mode, and in 7 crystals whose lowest mode was at 20i to 73i cm⁻¹, VASP's lay within 9 cm⁻¹ of it. Those tests had phonopy's usual interpolation, and not this one, which hasn't been tested against measurement. It's least sure for the softest sound waves, which it can make too stiff or too soft, above all in layers, chains or molecules."}, "notes": ["The force constants are from frozen waves at 6 distinct wavevectors, on a superlattice that is at least 9 Å across.", "The electrons are smeared by 0.15 eV, which weakens any anomaly that comes from the Fermi surface.", "The zone's boundary is listed only where a wave doubles the cell.", "The k-points can move a metal's low modes far: in our tests a denser mesh raised one by half in one metal, and made a large imaginary one real in another.", "The spectrum is that of this magnetic state, and weak moments that the real metal lacks could hide an instability.", "A negative frequency is an imaginary one.", "Wavevectors q are in the reciprocal axes of the conventional cell.", "The remaining notes are on the crystal's structure and ground state.", "Without a U, r²SCAN can turn an insulating oxide or halide with moments into a metal.", "r²SCAN can give a metal moments that are too large, or that the real one lacks, and can choose the wrong order."], "caution": "Some of these results are doubtful; see the notes after them.", "structure": {"cell": {"a": 9.652, "b": 4.649, "c": 6.629, "beta": 132.15}, "sites": [["Cu", "8f", 0.1764, 0.0078, 0.0269], ["O", "8f", 0.1754, 0.177, 0.7707], ["F", "4e", 0, 0.2657, 0.25]], "relaxed_in": "r²SCAN", "starting_structure": "a calculated one from the Alexandria database"}, "values": {"has_imaginary_modes": true, "most_imaginary_frequency_cm-1": -344, "most_imaginary_at": "Γ", "highest_frequency_cm-1": 707, "optical_frequencies_at_gamma_cm-1": [-344, -298, 112, 142, 145, 158, 177, 230, 233, 237, 240, 251, 294, 308, 328, 369, 377, 402, 421, 450, 505, 550, 554, 558, 611, 650, 707], "frequencies_at_zone_boundary_cm-1": {"q = (1, 0, 0)": [-228, 64, 110, 119, 123, 125, 151, 162, 163, 173, 199, 218, 236, 252, 257, 304, 309, 317, 341, 348, 378, 431, 447, 530, 540, 544, 556, 617, 650, 704], "q = (1, 0, 1/2)": [-211, -211, 72, 72, 110, 110, 161, 161, 167, 167, 210, 210, 249, 249, 289, 289, 320, 320, 365, 365, 398, 398, 490, 490, 552, 552, 618, 618, 658, 658], "q = (1/2, 1/2, 0)": [51, 104, 112, 120, 139, 139, 147, 152, 187, 207, 210, 228, 245, 252, 305, 327, 328, 342, 363, 379, 420, 429, 529, 537, 555, 556, 603, 609, 682, 684], "q = (0, 0, 1/2)": [57, 57, 91, 91, 139, 139, 169, 169, 195, 195, 212, 212, 252, 252, 306, 306, 335, 335, 355, 355, 409, 409, 478, 478, 543, 543, 621, 621, 660, 660], "q = (1/2, 1/2, 1/2)": [69, 87, 111, 114, 124, 132, 169, 183, 192, 200, 214, 238, 242, 254, 282, 316, 343, 359, 364, 364, 416, 421, 538, 550, 552, 558, 623, 629, 665, 669]}, "dispersion_cm-1": {"(ζ, 0, 0)": {"ζ = 0": [-344, -298, 0, 0, 0, 112, 142, 145, 158, 177, 230, 233, 237, 240, 251, 294, 308, 328, 369, 377, 402, 421, 450, 505, 550, 554, 558, 611, 649, 707], "ζ = 1/2*": [-216, -122, 42, 58, 89, 123, 137, 146, 177, 183, 205, 222, 242, 245, 251, 294, 300, 334, 358, 376, 391, 427, 438, 523, 533, 542, 572, 619, 658, 701], "ζ = 1": [-228, 64, 110, 119, 123, 125, 151, 162, 163, 173, 199, 218, 236, 252, 257, 304, 309, 317, 341, 348, 378, 431, 447, 530, 540, 544, 556, 617, 650, 704]}, "(0, ζ, 0)": {"ζ = 0": [-344, -298, 0, 0, 0, 112, 142, 145, 158, 177, 230, 233, 237, 240, 251, 294, 308, 328, 369, 377, 402, 421, 450, 505, 550, 554, 558, 611, 649, 707], "ζ = 1/2*": [57, 99, 104, 121, 133, 135, 151, 166, 187, 198, 211, 212, 251, 258, 312, 318, 322, 344, 351, 397, 415, 433, 525, 534, 549, 555, 602, 608, 679, 686], "ζ = 1": [-228, 64, 110, 119, 123, 125, 151, 162, 163, 173, 199, 218, 236, 252, 257, 304, 309, 317, 341, 348, 378, 431, 447, 530, 540, 544, 556, 617, 650, 704]}, "(0, 0, ζ)": {"ζ = 0": [-344, -298, 0, 0, 0, 112, 142, 145, 158, 177, 230, 233, 237, 240, 251, 294, 308, 328, 369, 377, 402, 421, 450, 505, 550, 554, 558, 611, 649, 707], "ζ = 1/4*": [-174, -155, 38, 44, 118, 129, 133, 138, 159, 179, 223, 223, 243, 258, 258, 298, 307, 319, 361, 377, 383, 424, 453, 508, 541, 558, 573, 626, 650, 691], "ζ = 1/2": [57, 57, 91, 91, 139, 139, 169, 169, 195, 195, 212, 212, 252, 252, 306, 306, 335, 335, 355, 355, 409, 409, 478, 478, 543, 543, 621, 621, 660, 660]}}, "density_of_states": {"bin_width_cm-1": 40, "percent_of_modes": [1, 4, 7, 9, 8, 9, 7, 7, 8, 6, 5, 2, 2, 8, 3, 5, 4, 2], "percent_imaginary": 2.7}, "mean_frequency_cm-1": null, "zero_point_energy_meV_per_atom": null, "vibrational_entropy_J_per_K_mol_atoms": null, "isochoric_heat_capacity_J_per_K_mol_atoms": null}, "ground_state": {"method": "r²SCAN", "program": "our DFT code", "energy_above_hull_meV_per_atom": 89, "magnetic_order": "antiferromagnetic"}, "notes_on_the_results": {"notes": ["For the interpolation, each force constant is shared among its pair's periodic images, with weights that fall as the seventh power of their distance, and the shares are then adjusted to meet Born and Huang's conditions of rotational invariance and zero stress. That leaves the modes at the superlattice's own wavevectors as they were calculated.", "The imaginary modes weren't calculated again with more k-points, although too few can make one where the bands are steep.", "There are imaginary modes at 3 of the 6 wavevectors that were calculated. The lowest calculated mode is 344i cm⁻¹ at Γ. It has 59% of its kinetic energy on O and 36% on F. So in r²SCAN the crystal would distort at 0 K, but that functional can invent such a mode in a magnetic metal. In our test it gave a stable ferromagnet (hcp Co) a mode of about 250i cm⁻¹ in two codes, where PBEsol has a real one at 266 cm⁻¹.", "The sums over the modes don't count as values, since they need every mode to be real. With every imaginary mode, which is 2.7% of all, taken as a real one of the same size, the sums over the zone give a mean frequency of 324 cm⁻¹, a zero-point energy of 60.3 meV per atom, and at 298 K an entropy of 21.7 and a heat capacity of 19.8 J/(K·mol of atoms).", "It's calculated as a metal, without LO–TO splitting, so if the real crystal has a gap, the top of each band of modes may be too low.", "The forces are those of its calculated antiferromagnetic order at 0 K.", "The dispersion's lines are in the reciprocal axes of the conventional cell, and run from Γ up to the wave that doubles the primitive cell. A point with * is interpolated, which is least sure for the lowest branches, and can make a real mode imaginary, or an imaginary one real. On a superlattice under 10 Å across, a low mode with * can be off by half or more, as one was in our test of HfVGe."]}, "run_times": {"this_property": ["Our DFT code, r²SCAN single point, 73 runs (spin-polarised): from 31 s (10 atoms, 600 k-points) to 5.2 min (20 atoms, 300 k-points) on 16 vCPUs, summing to 1.9 h.", "phonopy, phonon spectrum and thermal properties from given force constants (10 atoms): 3 s on 4 vCPUs (AMD EPYC).", "phonopy, phonon spectrum and thermal properties from given force constants (10 atoms): 3 s on 1 vCPU (Intel Xeon).", "phonopy, phonon density of states from given force constants (10 atoms): 1 s on 1 vCPU (Intel Xeon).", "phonopy, phonon dispersion from given force constants (10 atoms): 1 s on 1 vCPU (Intel Xeon).", "Together these used 30 vCPU-hours."]}}